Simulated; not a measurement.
{"formula": "C30H44S4", "space_group": "P-1", "property": "relaxed structure and formation energy", "method": {"name": "r²SCAN+rVV10", "program": "dft", "known_error": "On molecular and organic crystals with hydrogen in our tests, none with a Hubbard U, it put 14 formation energies 0.1 eV per atom below their measured enthalpies, and made volumes 5% too small, on average. Its competing phases and elements may have used any of our builds. Put on one zero, their energies agreed within 0.13 meV per atom in nine of ten, but about one magnetic run in fifty ended in another state."}, "notes": ["The hull is built from a list of measured and predicted phases of these elements, in the same method. Most of those were relaxed by a learned potential and then loosely by DFT, which in a few left the potential's cell as it was.", "The formation energy leaves out zero-point energy, which matters with so much hydrogen.", "The cohesive energy is relative to free atoms, and not to free molecules.", "An organic compound can lie far above the hull and still keep, since its bonds change only over high barriers.", "The groups are judged by their atoms' distances, and leave out bonds to metals.", "A label such as C1 counts that element's sites, in the structure's order.", "The formation energy is relative to graphite, H₂ molecules and orthorhombic S₈.", "Our list of phases has no other structure of this formula, so none was compared.", "In a crystal of molecules, the gap in r²SCAN+rVV10 was typically 35 to 45% narrower than by G₀W₀ in our tests."], "values": {"formation_energy_eV_per_atom": -0.104, "energy_above_hull_meV_per_atom": 77, "cohesive_energy_eV_per_atom": 4.55, "band_gap_eV": 2.94, "gap_is_direct": false, "least_direct_gap_eV": 3.01, "density_g_per_cm3": 1.31, "volume_Å3_per_atom": 8.66, "magnetic_order": "none", "covalent_groups_of_non_metals_per_formula_unit": {"C30H44S4": 1}, "dimensions_of_bonding": 0, "is_polar": false, "nearest_neighbours_Å": {"C–H": 1.08, "C–C": 1.37, "C–S": 1.72}, "neighbours": {"C1": "1 H at 1.08 Å, 1 C at 1.37 Å and 1 S at 1.73 Å (C–C–S 114°)", "C2": "3 C (1 at 1.37, 1 at 1.42 and 1 at 1.50 Å)", "C3, C4, C5, C6, C8, C9, C11, C12 and C14": "2 H at 1.10 Å (105 to 106° apart) and 2 C at 1.50 to 1.52 Å (C–C–C 112 to 115°)", "C7, C10 and C15": "2 C at 1.39 to 1.42 Å (112 to 115° apart) and 1 S at 1.72 to 1.74 Å", "C13": "3 H at 1.09 Å and 1 C at 1.52 Å", "H1, H2, H3, H4, H5, H6, H7, H8, H9, H10, H11, H12, H13, H14, H15, H16, H17, H18, H19, H20, H21 and H22": "1 C at 1.08 to 1.10 Å", "S1 and S2": "2 C at 1.72 to 1.74 Å (91° apart)"}, "lowest_mixture_of_other_formulas": [{"formula": "CH4", "space_group": "I-43m", "share_of_atoms": 0.705, "formation_energy_eV_per_atom": -0.258, "structure_is_from": "the Materials Project"}, {"formula": "C", "share_of_atoms": 0.244}, {"formula": "S", "share_of_atoms": 0.051}], "energy_above_that_mixture_meV_per_atom": 77}, "structure": {"cell": {"a": 8.284, "b": 8.941, "c": 10.487, "alpha": 112.02, "beta": 92.75, "gamma": 107.45}, "sites": [["C", "2i", 0.0249, 0.2903, 0.1048], ["C", "2i", 0.0369, 0.8423, 0.8546], ["C", "2i", 0.0501, 0.7419, 0.392], ["C", "2i", 0.0645, 0.0996, 0.2274], ["C", "2i", 0.1387, 0.3706, 0.6455], ["C", "2i", 0.1609, 0.6898, 0.4757], ["C", "2i", 0.2175, 0.921, 0.902], ["C", "2i", 0.2475, 0.3222, 0.7339], ["C", "2i", 0.2554, 0.2041, 0.2711], ["C", "2i", 0.2896, 0.8487, 0.9761], ["C", "2i", 0.3501, 0.8016, 0.5146], ["C", "2i", 0.3542, 0.1423, 0.3552], ["C", "2i", 0.4345, 0.4406, 0.778], ["C", "2i", 0.4557, 0.749, 0.6017], ["C", "2i", 0.4692, 0.9322, 0.0204], ["H", "2i", 0.0079, 0.1015, 0.3204], ["H", "2i", 0.0463, 0.9641, 0.1651], ["H", "2i", 0.0625, 0.8768, 0.4511], ["H", "2i", 0.0993, 0.7366, 0.2956], ["H", "2i", 0.111, 0.6927, 0.5714], ["H", "2i", 0.1565, 0.3745, 0.1244], ["H", "2i", 0.15, 0.5053, 0.7019], ["H", "2i", 0.1482, 0.5553, 0.4152], ["H", "2i", 0.1902, 0.3632, 0.5497], ["H", "2i", 0.1914, 0.3243, 0.827], ["H", "2i", 0.2401, 0.1889, 0.6752], ["H", "2i", 0.2726, 0.3393, 0.3333], ["H", "2i", 0.2984, 0.1449, 0.4484], ["H", "2i", 0.3116, 0.2005, 0.178], ["H", "2i", 0.3392, 0.0076, 0.2934], ["H", "2i", 0.3627, 0.9365, 0.5729], ["H", "2i", 0.4008, 0.7539, 0.6958], ["H", "2i", 0.4025, 0.7954, 0.4192], ["H", "2i", 0.4438, 0.5734, 0.839], ["H", "2i", 0.4422, 0.6137, 0.5432], ["H", "2i", 0.4938, 0.438, 0.6867], ["H", "2i", 0.4889, 0.5952, 0.158], ["S", "2i", 0.1328, 0.6816, 0.9895], ["S", "2i", 0.3694, 0.0937, 0.8878]], "relaxed_in": "r²SCAN+rVV10", "before_relaxation": {"source": "a measured one from the Crystallography Open Database", "space_group": "P-1", "cell": {"a": 8.251, "b": 9.181, "c": 10.707, "alpha": 111.58, "beta": 92.75, "gamma": 107.57}, "sites": [["C", "2i", 0.0249, 0.2848, 0.1032], ["C", "2i", 0.035, 0.8433, 0.8566], ["C", "2i", 0.0512, 0.7423, 0.3917], ["C", "2i", 0.0669, 0.1009, 0.2246], ["C", "2i", 0.1372, 0.3693, 0.65], ["C", "2i", 0.1606, 0.6904, 0.4742], ["C", "2i", 0.2171, 0.9213, 0.9038], ["C", "2i", 0.245, 0.3212, 0.7369], ["C", "2i", 0.2573, 0.2046, 0.2702], ["C", "2i", 0.2889, 0.8515, 0.9762], ["C", "2i", 0.3494, 0.8013, 0.5172], ["C", "2i", 0.3558, 0.1446, 0.3528], ["C", "2i", 0.4315, 0.4368, 0.783], ["C", "2i", 0.4542, 0.7482, 0.6019], ["C", "2i", 0.4702, 0.9344, 0.0202], ["H", "2i", 0.0111, 0.1017, 0.3031], ["H", "2i", 0.0522, 0.9822, 0.1685], ["H", "2i", 0.0598, 0.8652, 0.4477], ["H", "2i", 0.102, 0.7404, 0.3118], ["H", "2i", 0.111, 0.6918, 0.5538], ["H", "2i", 0.1363, 0.3568, 0.12], ["H", "2i", 0.1434, 0.4873, 0.7047], ["H", "2i", 0.1517, 0.574, 0.4196], ["H", "2i", 0.1838, 0.3626, 0.5689], ["H", "2i", 0.1896, 0.3239, 0.8152], ["H", "2i", 0.2379, 0.2041, 0.6825], ["H", "2i", 0.2666, 0.3207, 0.327], ["H", "2i", 0.3027, 0.1443, 0.429], ["H", "2i", 0.3099, 0.2004, 0.1901], ["H", "2i", 0.3448, 0.0322, 0.2982], ["H", "2i", 0.3546, 0.9147, 0.5721], ["H", "2i", 0.4001, 0.7515, 0.6779], ["H", "2i", 0.4033, 0.8, 0.4378], ["H", "2i", 0.437, 0.547, 0.8402], ["H", "2i", 0.4438, 0.6322, 0.5455], ["H", "2i", 0.489, 0.4364, 0.7128], ["H", "2i", 0.495, 0.59, 0.1563], ["S", "2i", 0.133, 0.6887, 0.9903], ["S", "2i", 0.3681, 0.0899, 0.8894]]}}, "measured": ["Measured at 173 K: a = 8.251 Å, b = 9.181 Å, c = 10.707 Å, α = 111.58°, β = 92.75° and γ = 107.57° (Journal of Organic Chemistry, 2007; COD 4022622). The relaxed volume is 4.5% smaller. In the measured cell, the relaxed fractional coordinates put every atom but H within 0.08 Å of its measured place, and every H within 0.29 Å. A measured place of H is often rough, above all where it was found with X-rays, which hardly see H and put it too near the atom that it is bonded to."], "notes_on_the_results": {"notes": ["DFT reaches this structure both by itself and after a learned potential has taken the relaxation's first steps. No distortion of lower symmetry was looked for, except any that an order of spins or orbitals brings, so the crystal may be unstable against one.", "The strongest bonds, judged by their lengths, form separate C₃₀H₄₄S₄ groups, and the shortest contact between those is H–H at 2.30 Å. Between atoms other than H it is C–S at 3.37 Å.", "No moments survive from a start with parallel spins.", "The band gap is indirect, from the zone-boundary point k = (0.5, −0.5, 0.5) to Γ. The least direct gap lies at the zone-boundary point k = (0.5, −0.5, 0.5). Here k is in the reciprocal axes of the conventional cell."]}, "run_times": {"relaxation_and_ground_state": ["The learned potential PET-MAD, first guess at the structure, which DFT may not use (78 atoms): 80 s on 4 vCPUs (AMD EPYC).", "r²SCAN+rVV10 single point, 2 runs (78 atoms, spin-polarised): 12 s (18 k-points) and 13 s (12 k-points) on 16 vCPUs (AMD EPYC).", "r²SCAN+rVV10 relaxation, 5 runs (78 atoms): from 12 s (18 k-points, 2 steps) to 31 s (72 k-points, 2 steps) on 16 vCPUs (AMD EPYC), summing to 97 s.", "r²SCAN+rVV10 single point with band energies, 2 runs (78 atoms, 18 k-points): 19 s (bands at 49 k-points) and 22 s (bands at 69 k-points) on 16 vCPUs (AMD EPYC).", "Together these used 49 vCPU-minutes."]}}